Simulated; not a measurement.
{"formula": "Ba2Ti2O5", "space_group": "Imma", "property": "plasma frequency and Fermi velocity", "method": {"name": "r²SCAN+U (U = 1.4 eV on Ti)", "program": "The DFT code and BoltzTraP2 26.3.1", "known_error": "In our tests on 28 metals, its plasma frequencies missed the measured ones by 13% in the median and were mostly too high, most of all in the magnets Fe and FeSn, at 1.7 and 2.6 times the measured."}, "notes": ["BoltzTraP2 interpolated the bands from 941 irreducible k-points. The sums over the Fermi surface are at 300 K, without spin–orbit coupling. The plasma frequency is Drude's, unscreened. All electrons are taken to have one mean free path λ, which isn't calculated. Correlations that make electrons heavier are left out.", "These figures depend on the U, and this method can leave a real Mott insulator metallic.", "These are the figures of the magnetic order that is given, and can change much with that order.", "The remaining notes are on the crystal's structure and ground state.", "r²SCAN+U can choose the wrong magnetic order, or give one to a crystal that really has none.", "A U can give moments to a compound with one d electron that really has none, as it does the metal SrVO₃, and VO₂, whose ions really pair."], "caution": "Some of these results are doubtful; see the notes after them.", "structure": {"cell": {"a": 5.77, "b": 16.023, "c": 5.843}, "sites": [["Ba", "8h", 0, 0.1164, 0.5033], ["Ti", "4a", 0, 0, 0], ["Ti", "4e", 0, 0.25, 0.0403], ["O", "4c", 0.25, 0.25, 0.25], ["O", "8g", 0.25, 0.0046, 0.25], ["O", "8h", 0, 0.1335, 0.9713]], "relaxed_in": "r²SCAN+U (U = 1.4 eV on Ti)", "starting_structure": "a calculated one from the Open Quantum Materials Database"}, "values": {"plasma_frequency_eV": 0.76, "rms_fermi_velocity_1e5_m_per_s": 2.21, "resistivity_times_mean_free_path_1e-16_ohm_m2": 205, "lowest_plasma_frequency_eV": 0.36, "highest_plasma_frequency_eV": 0.92, "resistivity_times_mean_free_path_along_best_axis_1e-16_ohm_m2": 148, "resistivity_times_mean_free_path_along_worst_axis_1e-16_ohm_m2": 642, "spin_polarisation_of_current_percent": 100}, "ground_state": {"method": "r²SCAN+U", "program": "dft", "energy_above_hull_meV_per_atom": 48, "magnetic_order": "ferromagnetic"}, "notes_on_the_results": {"notes": ["The plasma frequency is 0.92 eV along a, 0.87 along c and 0.36 along b, with a root mean square of 0.76.", "The resistivity times λ is 148 × 10⁻¹⁶ Ω m² along c, 157 along a and 642 along b, with a harmonic mean of 205.", "The mean plasma frequency is 0.76 eV for the majority spin and 0.01 eV for the minority spin, which add in squares. In these sums the two spins have 0.07 and 0.00 states per eV and atom. With one relaxation time, the current's spin polarisation is 100%, in favour of the majority spin.", "In this method it has few carriers, whose number rests on a slight overlap of the bands, so these figures are only rough.", "The remaining notes are on the crystal's structure and ground state.", "The lowest calculated mixture of competing phases rests on the fitted energy of Ti, with which that metal's compounds are usually off by 0.1 eV for each of its atoms, and seldom by over 0.3. Alloys and other metal-rich compounds of Ti are left out in r²SCAN+U, and one of them might lower the mixture.", "The crystal comes out as a metal with its U, which suits insulators: a U favours moments, and an order of charges or orbitals that would open a gap can be missed."]}, "run_times": {"this_property": ["r²SCAN+U single point with band energies, 8 runs (18 atoms, 392 k-points, spin-polarised): from 32 s (bands at 54 k-points) to 3.2 min (bands at 470 k-points) on 16 vCPUs, summing to 12 min.", "BoltzTraP2, band interpolation and Boltzmann transport, 4 runs (18 atoms): from 3 s (8 bands, 143 irreducible k-points) to 6 s (7 bands, 941 irreducible k-points) on 4 vCPUs (Intel Xeon), summing to 16 s.", "Together these used 3.2 vCPU-hours."]}}